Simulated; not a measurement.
{"formula": "Cs2AgF4", "space_group": "Cmce", "property": "relaxed structure and ground state", "method": {"name": "revPBE", "program": "dft", "in_general": "The crystal is relaxed with density functional theory in a plane-wave PAW code, using revPBE, a GGA functional, with spin. DFT starts from a learned potential's guess (PET-MAD or PET-OMat) where that lies near the starting structure, and from the starting structure too where the guess goes far. A few collinear magnetic orders are tried wherever a moment survives, and the relaxation keeps the starting symmetry unless such an order lowers it. All this is at 0 K, for perfectly ordered crystals, without zero-point energy, spin–orbit coupling, a Hubbard U or long-range dispersion forces.", "caveats": ["An early structure has it in I4/mmm. This is the accepted orthorhombic one, with long and short Ag–F bonds in each layer."]}, "structure": {"cell": {"a": 14.664, "b": 6.887, "c": 6.887}, "sites": [["Cs", "8d", 0.3595, 0, 0], ["Ag", "4a", 0, 0, 0], ["F", "8d", 0.1484, 0, 0], ["F", "8f", 0, 0.2194, 0.2194]], "relaxed_in": "revPBE", "starting_structure": "a calculated one from the Materials Project", "before_relaxation": {"space_group": "Cmce", "cell": {"a": 14.291, "b": 6.435, "c": 6.434}, "sites": [["Cs", "8d", 0.3566, 0, 0], ["Ag", "4a", 0, 0, 0], ["F", "8d", 0.1494, 0, 0], ["F", "8f", 0, 0.2325, 0.2307]]}}, "values": {"volume_Å3_per_atom": 24.84, "density_g_per_cm3": 4.29, "formation_energy_eV_per_atom": -2.012, "band_gap_eV": 0.55, "least_direct_gap_eV": 1.45, "magnetic_order": "ferromagnetic", "net_spin_moment_μB_per_formula_unit": 1.0, "largest_atomic_spin_moment_μB": 0.5}, "notes_on_the_results": {"notes": ["Relaxed Cs₂AgF₄: space group Cmce, 14 atoms in the primitive cell, 24.84 Å³ per atom, 4.29 g/cm³", "Neighbours: Cs has 9 F (1 at 3.09, 4 at 3.20 and 4 at 3.45 Å). Ag has 6 F (2 at 2.14, 2 at 2.18 and 2 at 2.73 Å) [AgF₆ octahedron, uneven bonds]. F1 has 1 Ag at 2.18 Å and 5 Cs (1 at 3.09 and 4 at 3.45 Å). F2 has 2 Ag at 2.14 and 2.73 Å (180° apart) and 4 Cs at 3.20 Å.", "DFT ends in this structure both from the starting structure and from a learned potential's guess.", "Formation energy: −2.012 eV per atom, from bcc Cs (space group Im-3m), fcc Ag (space group Fm-3m) and F₂ molecules.", "Magnetism: undecided, since the lowest states are too close to rank with confidence. One has opposed spins and no net moment, and the results here are for another, which is ferromagnetic, with a net moment of 1.00 μB per formula unit (μ₀M = 0.067 T). The moments within atomic spheres, whose radii are about 0.4 of each atom's shortest bond and so grow with it, are Ag 0.50, F1 0.12, F2 0.12 μB.", "This is the lowest state found from nine collinear starts. On the structure relaxed from parallel spins, rougher runs with fewer k-points give the states these energies in meV per Ag, by the share of Ag–Ag pairs that are opposed: parallel, 0; none at 4.87 Å, none at 6.89 Å and all at 8.10 Å, 0.0; half at 4.87 Å, half at 6.89 Å and none at 8.10 Å, +2.6; half at 4.87 Å, half at 6.89 Å and half at 8.10 Å, +2.6; all at 4.87 Å, none at 6.89 Å and all at 8.10 Å, +10.1. With the full k-points, and relaxed only where that promised a gain, the best other state lies within 0.1 meV per Ag of it. In the rougher runs, an opposed order at +2.6 meV per Ag has a gap in revPBE that is 0.14 eV wider than parallel spins'. The list leaves out further states, from +2.6 up.", "Band gap (revPBE): 0.55 eV, from the top of the valence bands at Γ in the majority spin to the bottom of the conduction bands at the zone-boundary point k = (1, 0, 0.5) in the other. The least direct gap within one spin is 1.45 eV, at a point near k = (0.08, 0.27, 0.12). Here k is in the reciprocal axes of the conventional cell."]}, "run_times": {"this_calculation": ["revPBE single point, 13 runs: from 6 s (14 atoms, 36 k-points, light settings) to 43 s (28 atoms, 24 k-points, spin-polarised, light settings) on 4 vCPUs, summing to 4.4 min.", "revPBE single point, 6 runs (spin-polarised): from 7 s (28 atoms, 18 k-points, light settings) to 44 s (28 atoms, 80 k-points) on 16 vCPUs, summing to 1.9 min.", "revPBE relaxation, 3 runs (14 atoms, spin-polarised): from 5 s (36 k-points, 2 steps) to 32 s (144 k-points, 9 steps) on 16 vCPUs (AMD EPYC), summing to 44 s.", "revPBE relaxation (14 atoms, 36 k-points, spin-polarised, 5 steps): 25 s on 4 vCPUs (Intel Xeon).", "revPBE single point with band energies, 2 runs (14 atoms, 160 k-points, spin-polarised): 19 s (bands at 82 k-points) and 22 s (bands at 90 k-points) on 16 vCPUs (Intel Xeon).", "Together these used 72 vCPU-minutes."]}}